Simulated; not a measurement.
{"formula": "CuAs2Se", "space_group": "P3m1", "property": "one free layer's structure and bands, and the energy to peel it off the crystal", "method": {"name": "r²SCAN+rVV10", "program": "dft", "known_error": "In our tests its exfoliation energies lay within the wide scatter of measurements for three crystals and 35% under the one measurement for a fourth, and of gapless layers only graphene has been compared, whose work function it put 0.3 eV too low."}, "notes": ["The layer is polar, so its work functions are for its lower face and then its upper one, by the heights in its structure.", "The layer's values leave out spin–orbit coupling.", "The layer was relaxed with about 14 Å of vacuum between its images, keeping its symmetry, and wasn't tested for distortions or unstable vibrations. Its cell is converged to about 0.3% by its stress, with any steps made between relaxations in fixed cells.", "The space group and the ground state are the bulk crystal's, as are the sizes of the errors in the later notes, though their warnings about the method hold for the layer too."], "caution": "Some of these results are doubtful; see the notes after them.", "values": {"exfoliation_energy_meV_per_Å2": 48.1, "exfoliation_energy_meV_per_atom": 145, "layer_band_gap_eV": 0.0, "layer_states_at_fermi_level_per_eV_per_atom": 0.49, "layer_work_function_eV": [5.99, 4.39], "layer_step_in_vacuum_level_eV": 1.6, "layer_magnetic_order": "none", "layer_thickness_between_outermost_nuclei_Å": 4.41, "layer_strain_when_freed_percent": 0.0, "layer_spacing_in_the_crystal_Å": 6.91, "shortest_contact_between_layers_Å": 3.22}, "structure": {"free_layer": {"layer_group_in_its_standard_setting": "p3m1", "cell": {"a": 3.737, "b": 3.737, "gamma": 120.0}, "columns": ["element", "x", "y", "height_Å"], "atoms": [["Cu", 0.0, 0.0, -1.455], ["As", 0.0, 0.0, 0.907], ["As", 0.6667, 0.3333, 2.204], ["Se", 0.3333, 0.6667, -2.204]], "relaxed_in": "r²SCAN+rVV10"}, "bulk_crystal": {"cell": {"a": 3.737, "c": 6.91}, "sites": [["Cu", "1a", 0, 0, 0], ["As", "1a", 0, 0, 0.3426], ["As", "1b", "1/3", "2/3", 0.5301], ["Se", "1c", "2/3", "1/3", 0.8762]], "relaxed_in": "r²SCAN+rVV10", "starting_structure": "a calculated one from the Alexandria database"}}, "ground_state": {"method": "r²SCAN+rVV10", "program": "dft", "energy_above_hull_meV_per_atom": 51, "magnetic_order": "none"}, "notes_on_the_results": {"notes": ["The shortest contact between the crystal's layers is As–Se, which may be partly a chemical bond, unlike those in the van der Waals crystals of our tests."]}, "run_times": {"this_property": ["r²SCAN+rVV10 single point, 9 runs (4 atoms): from 13 s (225 k-points, cell with vacuum) to 67 s (2,250 k-points) on 4 vCPUs (AMD EPYC), summing to 4.3 min.", "r²SCAN+rVV10 single point (4 atoms, 2,250 k-points): 24 s on 16 vCPUs (AMD EPYC).", "r²SCAN+rVV10 relaxation in a fixed cell (4 atoms, 225 k-points, cell with vacuum, 5 steps): 16 s on 4 vCPUs (AMD EPYC).", "r²SCAN+rVV10 single point with band energies (4 atoms, 225 k-points, bands at 115 k-points, cell with vacuum): 23 s on 4 vCPUs (AMD EPYC).", "Together these used 26 vCPU-minutes."]}}